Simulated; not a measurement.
{"formula": "GaAl3Sb4", "space_group": "P-43m", "property": "barrier to an ion's migration", "of": {"ion": "Sb", "charge": -3, "mechanism": "vacancy", "path": "the easiest"}, "method": {"name": "r²SCAN+rVV10 in a supercell, on paths from nudged elastic bands in the learned potential PET-OMat", "program": "The DFT code, with UPET 0.3.1 and ASE 3.30 for the paths", "known_error": "Ions with a charge of over 2, whose supercells err more, weren't tested against measurements, but plain r²SCAN missed 15 measured barriers of other vacancies by 0.12 eV on average."}, "notes": ["Within one search, any second potential only recalculates the energies, with no atom moved, and its figures aren't given here.", "The values leave out spin–orbit coupling.", "The remaining notes are on the crystal's structure and ground state.", "Without spin–orbit coupling, a narrow gap in r²SCAN+rVV10 of a compound of Sb, Te, Hg or Tl can be too wide as well as too narrow.", "With spin–orbit coupling a gap in r²SCAN+rVV10 is usually too narrow, so it needn't be nearer the real one than the gap without."], "caution": "Some of these results are doubtful; see the notes after them.", "values": {"barrier_eV": null}, "structure": {"cell": {"a": 6.146}, "sites": [["Ga", "1a", 0, 0, 0], ["Al", "3c", 0, 0.5, 0.5], ["Sb", "4e", 0.2494, 0.2494, 0.2494]], "relaxed_in": "r²SCAN+rVV10", "starting_structure": "an ordered model of a disordered alloy, made by putting other elements into a structure from the Materials Project or the Crystallography Open Database and relaxing it with the learned potential PET-OMat"}, "ground_state": {"method": "r²SCAN+rVV10", "program": "dft", "energy_above_hull_meV_per_atom": 2, "magnetic_order": "none"}, "notes_on_the_results": {"notes": ["No barrier is given, since with the charge of Sb as a simple ion, the vacancy's supercell has no gap left, so either that isn't its charge or the supercell is too small.", "The search ran in the learned potential PET-OMat, in a supercell of 64 atoms that repeats every 12.3 Å, with the crystal's lattice held. The vacancy is made by removing Sb³⁻, against a uniform background charge. A real vacancy may take a lower charge than that.", "Energies are counted from the vacancy's lowest form, and the potential's values, with the same correction for the cell's size, are in brackets. Those come from structures that the potential relaxed and DFT didn't. The hop calculated in r²SCAN+rVV10 is one of 4.35 Å along ⟨110⟩, with its saddle at 2.42 eV (1.71).", "The potential's own energies, on structures that it relaxed and DFT didn't, give 1.71 eV. Taken as they stand, DFT's give a path in all three directions at 2.42 eV, which includes +0.06 eV for the cell's size, from structures that the potential relaxed and DFT didn't. That figure fails a check, so it may be far off, and doesn't count as a value."]}, "run_times": {"this_property": ["The learned potential PET-MAD, relaxations and nudged elastic bands for a vacancy's hops (63 atoms, at least 2 paths, minima and saddles relaxed again with 255 atoms): 3.6 min on 16 vCPUs (AMD EPYC).", "The learned potential PET-OMat, relaxations and nudged elastic bands for a vacancy's hops (63 atoms, at least 3 paths, minima and saddles relaxed again with 255 atoms): 14 min on 16 vCPUs (AMD EPYC).", "The learned potential PET-OMat, finite-difference Hessian to precondition DFT's steps, 2 runs (63 atoms): 28 to 31 s each on 4 vCPUs (Intel Xeon).", "r²SCAN+rVV10 single point, 9 runs (63 atoms, 4 k-points, charged cell): 14 to 29 s each on 16 vCPUs, summing to 2.8 min.", "Together these used 5.6 vCPU-hours."]}}